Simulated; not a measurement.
{"formula": "La9MgIn2", "space_group": "P4/mmm", "property": "orbital make-up of the electronic states", "method": {"name": "r²SCAN, with Löwdin's projections of the states", "program": "our DFT code", "known_error": "In our tests on 61 crystals, our DFT code and VASP agreed within 0.05 eV on a centre and 1 point on a share nine times in ten, but another choice of orbitals often changes a share by 10 to 60% of itself, and typically moves a centre by 0.1 eV, or by 0.3 for an early metal's d and 0.7 for a metal's p."}, "notes": ["Our DFT code projects the states on free atoms' orbitals, made orthogonal by Löwdin's method, and our own script averages over energy, so counts and shares are approximate.", "A shell's centre is the mean energy of the middle 80% of its filled states, over all its element's atoms, and its marks are the means around their 10% and 90% points. Its count includes its share of the bonds, so a formally empty shell has one too.", "Energies are from the Fermi level, and states are counted down to −12 eV, or −17 for La 5d, In 5s and In 5p. A shell may have gaps between its marks, so its centre is a mean and needn't be a level. Weight in a distant band can pull a mark far out, and the centre too.", "Densities of states are of both spins, and are converged to about 5%, except beside narrow peaks and in dips. Those at the Fermi level are averaged over about 0.1 eV, so beside a steep edge they take in its tail.", "The rest of the states lies in shells that aren't named, such as most elements' outer s, or in no orbital, as between the atoms. Most metals' empty p shells aren't projected on, so their neighbours' counts and shares take in part of that weight.", "The d shell of La is wide enough to take in part of the neighbours' states, so its weight in the filled states and at the Fermi level can be too high.", "The f shell of La is empty in the free atom, so its count is mixed in from other states, and its weight in the filled states and at the Fermi level depends much on the projection.", "These states are calculated without spin–orbit coupling, which would split In 5p."], "caution": "The crystal's structure or ground state is in some doubt; see the notes after the results.", "structure": {"cell": {"a": 5.115, "c": 15.195}, "sites": [["La", "1a", 0, 0, 0], ["La", "2e", 0, 0.5, 0.5], ["La", "2g", 0, 0, 0.3291], ["La", "4i", 0, 0.5, 0.1697], ["Mg", "1c", 0.5, 0.5, 0], ["In", "2h", 0.5, 0.5, 0.3351]], "relaxed_in": "r²SCAN", "starting_structure": "a calculated one from the Alexandria database"}, "values": {"filled_shells": {"La 5d": {"electrons_per_atom": 2.3, "centre_eV": -0.97, "lower_mark_eV": -2.8, "upper_mark_eV": -0.2}, "La 4f": {"electrons_per_atom": 0.1, "centre_eV": -0.69, "lower_mark_eV": -1.9, "upper_mark_eV": -0.1}, "In 5s": {"electrons_per_atom": 1.2, "centre_eV": -5.16, "lower_mark_eV": -5.5, "upper_mark_eV": -4.4}, "In 5p": {"electrons_per_atom": 2.1, "centre_eV": -1.2, "lower_mark_eV": -2.0, "upper_mark_eV": -0.4}}, "states_at_the_fermi_level_per_eV_per_atom": 1.09, "mean_states_per_eV_per_atom_in_ranges_from_the_fermi_level": {"−1.5 to 0 eV": 1.3, "−0.3 to 0 eV": 1.1, "0 to 0.3 eV": 1.32, "0 to 1.5 eV": 1.46}, "shares_at_the_fermi_level_percent": {"La 5d": 78, "La 4f": 7, "In 5p": 6, "the rest": 8}, "states_at_the_fermi_level_per_eV_per_atom_of_its_element": {"La 5d": 1.14, "La 4f": 0.11, "In 5s": 0.013, "In 5p": 0.41}}, "ground_state": {"method": "r²SCAN", "program": "our DFT code", "energy_above_hull_meV_per_atom": 19, "magnetic_order": "ferrimagnetic", "kind_of_order_is_decided_in_this_method": false}, "notes_on_the_results": {"notes": ["Within 1.5 eV of the Fermi level the density of states, per eV and atom and averaged over about 0.1 eV, is highest (2.19) at +1.15 eV. Within 1.5 eV of the Fermi level it is lowest (0.91) at the lower end of that range.", "The remaining notes are on the crystal's structure and ground state.", "The magnetic order is undecided, since the lowest states are too close to rank with confidence. DFT often gives a metal weak moments that the real one lacks, so this one's may not be real."]}, "run_times": {"this_property": ["Our DFT code, r²SCAN single point with density of states, 2 runs (12 atoms, 845-point k-mesh for the density of states, spin-polarised): 68 s (147 k-points) and 2.2 min (484 k-points) on 16 vCPUs (AMD EPYC)."]}}